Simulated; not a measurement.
{"title": "H₂O breaking the Si–Ge dimer bond of (*Ge)(*GeH)(*Si)SiH, on Si₀.₅Ge₀.₅(100)-(2×1), with one H on each dimer atom, at site 2", "sort": "cleavage of a dimer bond", "process": "chemical etching, by neutral molecules or atoms in a vacuum, with no ions, light or solvent", "equation": "(*Ge)(*GeH)(*Si)SiH + H₂O(g) → (*Ge)(*Si)SiH(OH) + *GeH₂", "notation": "A star marks an atom that is bound to the rest of the solid, a dot a dangling bond, and (g) one molecule or atom in the gas.", "surface": "Si₀.₅Ge₀.₅(100)-(2×1), with one H on each dimer atom.", "molecules": ["H₂O, water"], "series": [{"series": "A molecule breaks one of a surface atom's bonds (the proton's relay: none; the surface: Si₀.₅Ge₀.₅(100)-(2×1), with one H on each dimer atom; the site: 2; the bond: to *GeH (a dimer bond); the atom's end groups: H; the atom's bonds to the solid: 3)", "what_changes": "the etchant", "here": "H₂O"}, {"series": "A molecule breaks one of a surface atom's bonds (the etchant: H₂O; the proton's relay: none; the surface: Si₀.₅Ge₀.₅(100)-(2×1), with one H on each dimer atom; the site: 2; the atom's end groups: H; the atom's bonds to the solid: 3; the kind of bond: one to the solid)", "what_changes": "the bond", "here": "to *GeH (a dimer bond)"}, {"series": "A molecule breaks one of a surface atom's bonds (the etchant: H₂O; the proton's relay: none; the surface: Si₀.₅Ge₀.₅(100)-(2×1), with one H on each dimer atom; the site: 2; the bond: to *GeH (a dimer bond); the atom's bonds to the solid: 3)", "what_changes": "the atom's end groups", "here": "H"}, {"series": "A molecule breaks one of a surface atom's bonds (the etchant: H₂O; the proton's relay: none; the atom's end groups: H; the atom's bonds to the solid: 3; the kind of bond: one to the solid)", "what_changes": "the surface and its site, and where an atom has unlike bonds the one that breaks", "here": "Si₀.₅Ge₀.₅(100)-(2×1), with one H on each dimer atom; site 2; (*Ge)(*GeH)(*Si)SiH; bond to *GeH (a dimer bond)"}], "method": {"slab": "The slab was cut from the bulk crystal, with 7 atomic layers and an H-capped back. The lowest 2 layers and their H are held. For this record DFT relaxed all but the 32 held atoms of the slab's 80 (Ge₂₈Si₂₈H₂₄), in a periodic cell of 11.07 by 11.07 Å at 90° (1.22 nm²) that is 25 Å high.", "dft": "Plane-wave PAW DFT, with a cutoff of 540 eV (around which the plane waves fade out), a 2×2 mesh of k-points shifted from Γ by 0.5 and 0.5 of a step, Gaussian smearing of 0.01 eV and a dipole correction. Each gas is one molecule in a box, at the same cutoff. Structures were converged on r²SCAN+rVV10's own forces, to 0.03 eV/Å unless a doubt says otherwise, by our optimiser, in which a learned potential only chooses the next point. Each energy is then a single point with a search for lower electronic states, magnetic ones included. The values in HSE06-D3(BJ), rev-vdW-DF2, RPBE and ωB97M-V are such single points on r²SCAN+rVV10's structures, and not those methods' own minima or saddles. RPBE has no dispersion term, so can put a state that dispersion binds, as it does a large adsorbed molecule, far too high.", "search": "Paths were searched with the potential PET-MAD (PET-MAD-S 1.6, learned from r²SCAN without spin), with D3(BJ) added. From 1 choice of reacting atoms it relaxed 104 poses with the bonds half made, tried to climb from 10 of them to saddles, and drove the bonds from 10 other starts, and found 17 paths, repeats included. 3 of the lowest paths were then tried in DFT. The record gives one that runs downhill from the gas if there is one, and otherwise the lowest, preferring those without side reactions. Each saddle has a negative curvature in DFT, and was followed down on both sides. A lower path, or another reaction altogether, may exist. Any barrier between the gas and the path's start wasn't searched for in DFT. Beside those counts, a second search from 28 new starts, with another learned potential, offered DFT one further path. The path that is given came from it. The lowest product was also sought by a second search, from new starts. DFT also relaxed an adsorbed form that an earlier search had met on this surface, for this step or another. That gave the adsorbed complex.", "zero_point_terms": "They are harmonic, from the vibrations of 11 atoms at and around the reacting bonds, with all the others held.", "warnings": "The optimiser's points go through the program's interface for dynamics, which can warn of a trajectory's energy whenever the search jumps to an unrelated structure. A real change of electronic state at a given structure shows against its single point, and is then listed as a doubt."}, "known_errors": ["Where 17 saddles from the same search were set against experiments, mostly for small molecules on silicon and metals, r²SCAN+rVV10's energy from the gas was off by 0.38 eV on average (70% of their mean size), and too low in 16. Against seven measured activation energies of eliminations from silanes, halodisilanes and germanes in the gas, r²SCAN+rVV10 with zero-point terms was off by 0.18 eV on average (8%), and missed our mark on the changes between like reactions (0.28 eV off, or about 100% of their mean size). On those molecules ωB97M-V (7%) and CCSD(T) (5%) met our marks. The highest step of one atom's removal didn't predict the measured activation energies of eight whole etches of Si and SiO₂, and missed our mark. Three of those, all by halogens or their atoms, had a stage for which no path to a stable product was found, and the other five were off by 0.8 eV on average (about 80%).", "In a random 44 steps with a whole barrier, a harder search from another seed moved that by a mean 0.04 eV (3%), and lowered no highest saddle by over 0.05 eV, but in two it found only a barrier 0.3 or 0.5 eV (5 or 48%) higher. Of eight with a partial or stray path, it lowered one by 1.05 eV (75% of those barriers' mean). Of 11 with no barrier, it gave a saddle in one. ", "Energies are electronic ones, extrapolated to no smearing, with no zero-point, thermal or entropy terms and no spin–orbit coupling. They hold for this slab and coverage, and the slab's size wasn't varied for this case."], "doubts": ["The alloy is one random arrangement, with each layer half Ge and every dimer Si–Ge, whereas Ge gathers at a real face."], "reacting_bonds": {"mechanism_searched": "The reacting Si atom gains OH, and the Ge atom from which it parts gains H.", "site_and_mechanism": "directly", "bonds_to_form": ["Si49–O81", "Ge52–H82"], "bonds_to_break": ["O81–H82", "Si49–Ge52"]}, "outcome": "One saddle was found on the path.", "values": [{"quantity": "barrier", "definition": "The energy of the saddle less that of the adsorbed complex. The path itself starts 0.08 eV above the latter, and no barrier between those two was calculated.", "eV": {"r²SCAN+rVV10": 1.21, "HSE06-D3(BJ)": 1.24, "rev-vdW-DF2": 1.1, "RPBE": 1.21, "ωB97M-V": 1.33}, "agreement": "The slab's 4 methods with dispersion span 0.23 eV, or 19% of r²SCAN+rVV10's value.", "zero_point_term_to_add_eV": {"r²SCAN+rVV10": 0.0}}, {"quantity": "saddle's energy from the gas", "definition": "The energy of the saddle less that of the reactants apart. It's negative where the saddle lies below the gas's level.", "eV": {"r²SCAN+rVV10": 0.95, "HSE06-D3(BJ)": 1.0, "rev-vdW-DF2": 0.88, "RPBE": 1.3, "ωB97M-V": 1.05}, "agreement": "The slab's 4 methods with dispersion agree on the sign, and span 0.17 eV, or 18% of r²SCAN+rVV10's value. RPBE, without dispersion, has the same sign as r²SCAN+rVV10.", "zero_point_term_to_add_eV": {"r²SCAN+rVV10": 0.05}}, {"quantity": "reverse barrier", "definition": "The energy of the saddle less that of the path's end.", "eV": {"r²SCAN+rVV10": 1.68, "HSE06-D3(BJ)": 1.62, "rev-vdW-DF2": 1.51, "RPBE": 1.5, "ωB97M-V": 1.84}, "agreement": "The slab's 4 methods with dispersion span 0.33 eV, or 20% of r²SCAN+rVV10's value.", "zero_point_term_to_add_eV": {"r²SCAN+rVV10": 0.06}}, {"quantity": "largest rise", "definition": "Each method's own largest rise from one state to a later one, between the reactants and the products, among the states that it calculated. In r²SCAN+rVV10 it's from the adsorbed complex to the saddle.", "eV": {"r²SCAN+rVV10": 1.21, "HSE06-D3(BJ)": 1.24, "rev-vdW-DF2": 1.1, "RPBE": 1.3, "ωB97M-V": 1.33}, "agreement": "The slab's 4 methods with dispersion span 0.23 eV, or 19% of r²SCAN+rVV10's value.", "zero_point_term_to_add_eV": {"r²SCAN+rVV10": 0.0}}, {"quantity": "adsorption energy", "definition": "The energy of the adsorbed complex less that of the reactants apart. It's negative where the gas binds, before it reacts. Only places near the reacting sites were searched.", "eV": {"r²SCAN+rVV10": -0.26, "HSE06-D3(BJ)": -0.24, "rev-vdW-DF2": -0.22, "RPBE": 0.09, "ωB97M-V": -0.27}, "agreement": "The slab's 4 methods with dispersion agree on the sign, and span 0.05 eV, or 19% of r²SCAN+rVV10's value. RPBE, without dispersion, has the opposite sign to r²SCAN+rVV10.", "zero_point_term_to_add_eV": {"r²SCAN+rVV10": 0.05}}, {"quantity": "reaction energy", "definition": "The energy of the path's end less that of the reactants apart. It's negative where the step releases energy. The product is the minimum in which this path ends, and may not be the lowest.", "eV": {"r²SCAN+rVV10": -0.73, "HSE06-D3(BJ)": -0.62, "rev-vdW-DF2": -0.63, "RPBE": -0.19, "ωB97M-V": -0.79}, "agreement": "The slab's 4 methods with dispersion agree on the sign, and span 0.17 eV, or 23% of r²SCAN+rVV10's value. RPBE, without dispersion, has the same sign as r²SCAN+rVV10.", "zero_point_term_to_add_eV": {"r²SCAN+rVV10": 0.0}}, {"quantity": "reaction energy to the lowest product found", "definition": "The same equation's energy, to the lowest product of a separate search over sites and conformers, which a learned potential proposed and DFT relaxed. No path to that product was calculated. This case's series take this value. Its route or site: directly. In it Si49 is bonded to H73, O81, Si42 and Ge41; Ge52 is bonded to H76, H82, Ge44 and Ge45; O81 is bonded to H83 and Si49; H82 is bonded to Ge52.", "eV": {"r²SCAN+rVV10": -0.79, "HSE06-D3(BJ)": -0.68, "rev-vdW-DF2": -0.7, "RPBE": -0.27, "ωB97M-V": -0.81}, "agreement": "The slab's 4 methods with dispersion agree on the sign, and span 0.13 eV, or 16% of r²SCAN+rVV10's value. RPBE, without dispersion, has the same sign as r²SCAN+rVV10."}], "rate_constants": {"about": "log₁₀ of rates in s⁻¹ over one saddle at one site, by harmonic transition-state theory. Each takes its method's energies, and r²SCAN+rVV10's quantum vibrations of the atoms that the zero-point terms cover, with those under 50 cm⁻¹ raised to that. The spread is that of the methods with dispersion. It isn't the whole error, since tunnelling, other paths, anharmonic motion and the other atoms' entropy are left out. None is given where a barrier is too low for the theory, or from a molecule that the method binds by under 3kT. They haven't been checked against measurements, and aren't rates of growth or etching.", "tables": [{"of": "From the gas over the saddle. It's for a free site and an ideal gas at 1 Torr, and holds while adsorbed molecules mostly desorb again. None is given where they would mostly fill the site.", "rates": [{"celsius": 25, "log10_per_second": {"r²SCAN+rVV10": -14.0, "HSE06-D3(BJ)": -14.9, "rev-vdW-DF2": -12.9, "RPBE": -20.0, "ωB97M-V": -15.8}, "spread_in_decades": 2.9}, {"celsius": 250, "log10_per_second": {"r²SCAN+rVV10": -6.8, "HSE06-D3(BJ)": -7.3, "rev-vdW-DF2": -6.2, "RPBE": -10.2, "ωB97M-V": -7.8}, "spread_in_decades": 1.6}, {"celsius": 600, "log10_per_second": {"r²SCAN+rVV10": -2.9, "HSE06-D3(BJ)": -3.2, "rev-vdW-DF2": -2.5, "RPBE": -4.9, "ωB97M-V": -3.5}, "spread_in_decades": 1.0}]}, {"of": "From the adsorbed complex over the saddle. The molecule can desorb instead, so this doesn't rank gases by how readily they react.", "rates": [{"celsius": 25, "log10_per_second": {"r²SCAN+rVV10": -8.5, "HSE06-D3(BJ)": -9.0, "rev-vdW-DF2": -6.6, "RPBE": null, "ωB97M-V": -10.5}, "spread_in_decades": 3.9}, {"celsius": 250, "log10_per_second": {"r²SCAN+rVV10": 0.1, "HSE06-D3(BJ)": -0.1, "rev-vdW-DF2": 1.2, "RPBE": null, "ωB97M-V": -1.0}, "spread_in_decades": 2.2}]}, {"of": "Backwards from the path's end over the saddle.", "rates": [{"celsius": 25, "log10_per_second": {"r²SCAN+rVV10": -16.9, "HSE06-D3(BJ)": -15.9, "rev-vdW-DF2": -14.1, "RPBE": -13.8, "ωB97M-V": -19.7}, "spread_in_decades": 5.6}, {"celsius": 250, "log10_per_second": {"r²SCAN+rVV10": -4.2, "HSE06-D3(BJ)": -3.7, "rev-vdW-DF2": -2.6, "RPBE": -2.5, "ωB97M-V": -5.8}, "spread_in_decades": 3.2}, {"celsius": 600, "log10_per_second": {"r²SCAN+rVV10": 2.5, "HSE06-D3(BJ)": 2.8, "rev-vdW-DF2": 3.4, "RPBE": 3.5, "ωB97M-V": 1.5}, "spread_in_decades": 1.9}]}]}, "states": {"about": "All of these are r²SCAN+rVV10's, unless a key names another method. An atom's number is its place in the cell, and a bonded neighbour is any atom within about 1.3 times the sum of the covalent radii, which at a saddle can be a mere contact. Energies count from the surface before the step, with any arriving gas far away. An imaginary wavenumber is from DFT's curvature along a direction that the optimiser's model gave, so its size is a lower limit. Stiff vibrations are the harmonic ones above 1300 cm⁻¹, of the atoms around the reacting bonds alone. Bader's charges are left out where their basins were doubtful, and on a slab with covalent bonds between like atoms, where their signs can mislead. Löwdin's are on another scale, and are too positive by the electrons that their orbitals miss, as their mean shows. A slab's gap and edges are those of the whole thin slab at its k-points, surface states and underside included, so they aren't the material's own. Those points omit Γ, so they can overstate even the slab's gap, and serve only to compare states. Where a molecule has no bound empty level, its LUMO is a state of its box. The dipole is the whole cell's, and is positive where its positive end is on top.", "in_order": [{"state": "the surface before the step", "is": "a minimum", "lengths_Å": {"Si49–Ge52": 2.45}, "stiff_vibrations_per_cm": [2055, 2160], "bonded_neighbours_Å": {"Si49": "H73 1.49, Si42 2.36, Ge41 2.40, Ge52 2.45", "Ge52": "H76 1.54, Ge44 2.44, Ge45 2.45, Si49 2.45"}, "loewdin_charges_e": {"Si49": 0.2, "Ge52": 0.08, "mean of all atoms": 0.03}, "gap_eV": {"r²SCAN+rVV10": 1.68, "HSE06-D3(BJ)": 2.07}, "band_edges_from_the_vacuum_eV": {"r²SCAN+rVV10": {"highest_filled": -5.06, "lowest_empty": -3.38}, "HSE06-D3(BJ)": {"highest_filled": -5.27, "lowest_empty": -3.2}}, "dipole_e_Å": 0.01}, {"state": "the arriving gas", "is": "a molecule of H₂O", "lengths_Å": {"O81–H82": 0.96}, "stiff_vibrations_per_cm": [1642, 3811, 3913], "bonded_neighbours_Å": {"O81": "H82 0.96, H83 0.96", "H82": "O81 0.96"}, "loewdin_charges_e": {"O81": -0.73, "H82": 0.43, "mean of all atoms": 0.04}, "homo_lumo_gap_eV": {"r²SCAN+rVV10": 7.22, "HSE06-D3(BJ)": 7.97}}, {"state": "the adsorbed complex", "is": "a minimum off the path, the lowest that was found with the gas whole, which may lie at another site", "energy_eV": -0.26, "lengths_Å": {"O81–H82": 0.96, "H83–Ge52": 2.99, "H83–H76": 2.12}, "stiff_vibrations_per_cm": [1634, 1998, 2159, 3748, 3843], "bonded_neighbours_Å": {"Ge52": "H76 1.55, Ge44 2.44, Ge45 2.45, Si49 2.45", "H76": "Ge52 1.55", "O81": "H82 0.96, H83 0.96", "H82": "O81 0.96", "H83": "O81 0.96"}, "loewdin_charges_e": {"Ge52": 0.06, "H76": -0.05, "O81": -0.7, "H82": 0.41, "H83": 0.41, "mean of all atoms": 0.03}, "gap_eV": {"r²SCAN+rVV10": 1.68, "HSE06-D3(BJ)": 2.07}, "dipole_e_Å": 0.05}, {"state": "the path's start", "is": "a minimum", "energy_eV": -0.19, "lengths_Å": {"Si49–O81": 3.37, "Ge52–H82": 3.53, "O81–H82": 0.96, "Si49–Ge52": 2.45}}, {"state": "the saddle", "is": "a saddle", "energy_eV": 0.95, "lengths_Å": {"Si49–O81": 1.93, "Ge52–H82": 2.34, "O81–H82": 0.99, "Si49–Ge52": 3.05}, "angles_deg": {"H82–O81–Si49": 104, "Ge52–Si49–O81": 73, "O81–H82–Ge52": 130, "Si49–Ge52–H82": 50}, "imaginary_wavenumber_per_cm": 193, "stiff_vibrations_per_cm": [1468, 1925, 2042, 3175, 3656], "bonded_neighbours_Å": {"Si49": "H73 1.51, O81 1.93, Si42 2.34, Ge41 2.40", "Ge52": "H76 1.56, Ge44 2.44, Ge45 2.44", "O81": "H83 0.97, H82 0.99, Si49 1.93", "H82": "O81 0.99"}, "loewdin_charges_e": {"Si49": 0.46, "Ge52": -0.18, "O81": -0.58, "H82": 0.4, "mean of all atoms": 0.03}, "gap_eV": {"r²SCAN+rVV10": 1.62, "HSE06-D3(BJ)": 2.02}, "dipole_e_Å": 0.36}, {"state": "the path's end", "is": "a minimum", "energy_eV": -0.73, "lengths_Å": {"Si49–O81": 1.65, "Ge52–H82": 1.53, "O81–H82": 2.53, "Si49–Ge52": 4.34}, "stiff_vibrations_per_cm": [2068, 2127, 2134, 3839], "bonded_neighbours_Å": {"Si49": "H73 1.50, O81 1.65, Si42 2.36, Ge41 2.39", "Ge52": "H82 1.53, H76 1.54, Ge44 2.43, Ge45 2.43", "O81": "H83 0.96, Si49 1.65", "H82": "Ge52 1.53"}, "loewdin_charges_e": {"Si49": 0.76, "Ge52": 0.18, "O81": -0.75, "H82": -0.01, "mean of all atoms": 0.03}, "gap_eV": {"r²SCAN+rVV10": 1.71, "HSE06-D3(BJ)": 2.11}, "dipole_e_Å": 0.1}]}, "structures": {"about": "Positions in Å of the reacting groups and the atoms that hold them, with the vacuum along +z. The minima and saddles are r²SCAN+rVV10's. The slab is periodic in its plane, so two bonded atoms may be printed a cell apart.", "the path's start": "Ge41 4.23 4.08 13.94; Si42 6.98 6.83 13.86; Ge44 6.83 1.44 13.93; Ge45 9.62 4.23 13.87; Si49 6.06 5.07 15.14; Ge52 7.76 3.32 15.18; H73 5.65 5.47 16.51; H76 8.17 2.92 16.60; O81 8.17 5.50 17.74; H82 9.08 5.22 17.84; H83 8.20 6.46 17.81", "the saddle": "Ge41 4.21 4.05 13.94; Si42 7.00 6.86 13.80; Ge44 6.86 1.45 13.96; Ge45 9.61 4.19 13.87; Si49 5.67 5.50 15.16; Ge52 7.79 3.31 15.24; H73 4.69 6.48 15.75; H76 8.49 2.66 16.48; O81 6.31 5.37 16.99; H82 7.12 4.81 16.91; H83 6.51 6.23 17.39", "the path's end": "Ge41 4.19 4.10 13.96; Si42 6.95 6.88 13.84; Ge44 6.86 1.39 13.94; Ge45 9.67 4.20 13.86; Si49 5.41 5.73 15.21; Ge52 8.46 2.64 15.28; H73 4.42 6.77 15.61; H76 9.51 1.61 15.75; O81 6.04 5.01 16.56; H82 7.89 3.28 16.54; H83 6.61 5.55 17.12"}, "run_times": ["search for the step's paths with the learned potential PET-MAD and D3(BJ) (83 atoms): 2,744 s on 16 vCPUs (AMD EPYC).", "starts for a second search with the learned potential PET-MAD and D3(BJ) (83 atoms): 313 s on 8 vCPUs (AMD EPYC).", "searches for saddles and their ends with a learned potential, and not DFT (83 atoms): 123 s on one shared H100.", "single points on a second search's paths with the learned potential PET-MAD and D3(BJ) (83 atoms): 31 s on 4 vCPUs (AMD EPYC).", "r²SCAN+rVV10 relaxation, with the learned potential PET-MAD choosing the steps, 8 runs (80 to 83 atoms): 48 to 144 s each on 16 vCPUs (AMD EPYC, Intel Xeon, Intel Xeon 6975P-C).", "r²SCAN+rVV10 single point, with a search for lower electronic states, 11 runs (80 to 83 atoms): 71 to 254 s each on 16 vCPUs (AMD EPYC, AMD EPYC 9755, Intel Xeon, Intel Xeon Platinum 8259CL).", "r²SCAN+rVV10 relaxation of a molecule in the DFT code, with the learned potential PET-MAD choosing the steps (3 atoms): 9 s on 8 vCPUs (AMD EPYC).", "r²SCAN+rVV10 single point of a molecule in the DFT code, with a search for lower electronic states (3 atoms): 13 s on 8 vCPUs (AMD EPYC).", "r²SCAN+rVV10 search for saddles and their ends in the DFT code, with the learned potential PET-MAD choosing the steps (83 atoms): 543 s on 16 vCPUs (AMD EPYC).", "search for the lowest product with the learned potential PET-MAD and D3(BJ) (83 atoms): 251 s on 16 vCPUs (AMD EPYC).", "first guesses at the step's saddles with the learned potential PET-MAD and D3(BJ) (83 atoms): 294 s on 16 vCPUs (AMD EPYC).", "relaxations with a learned potential, and not DFT (83 atoms): 23 s on one shared H100.", "checks of the proposed structures with the learned potential PET-MAD and D3(BJ) (83 atoms): 14 s on 8 vCPUs (AMD EPYC).", "rev-vdW-DF2 single point, with a search for lower electronic states, 2 runs (80 to 83 atoms): 89 to 94 s each on 16 vCPUs (AMD EPYC).", "RPBE single point, with a search for lower electronic states, 2 runs (80 to 83 atoms): 61 to 66 s each on 16 vCPUs (AMD EPYC).", "HSE06-D3(BJ) single point, with a search for lower electronic states, 2 runs (80 to 83 atoms): 16 to 17 s each on one H200.", "ωB97M-V single point, with a search for lower electronic states, 2 runs (80 to 83 atoms): 38 to 40 s each on one H200.", "rev-vdW-DF2 single point of a molecule in the DFT code, with a search for lower electronic states (3 atoms): 9 s on 8 vCPUs (AMD EPYC).", "RPBE single point of a molecule in the DFT code, with a search for lower electronic states (3 atoms): 6 s on 8 vCPUs (AMD EPYC).", "HSE06-D3(BJ) single point of a molecule in the DFT code, with a search for lower electronic states (3 atoms): 11 s on 8 vCPUs (AMD EPYC).", "ωB97M-V single point of a molecule in the DFT code, with a search for lower electronic states (3 atoms): 30 s on 8 vCPUs (AMD EPYC).", "rev-vdW-DF2 single points on 3 structures in the DFT code, with a search for lower electronic states (83 atoms): 296 s on 16 vCPUs (AMD EPYC 9755).", "RPBE single points on 3 structures in the DFT code, with a search for lower electronic states (83 atoms): 257 s on 16 vCPUs (AMD EPYC 9755).", "HSE06-D3(BJ) single points on 3 structures in the DFT code, with a search for lower electronic states (83 atoms): 56 s on one H100.", "ωB97M-V single points on 3 structures in the DFT code, with a search for lower electronic states (83 atoms): 130 s on one H100.", "r²SCAN+rVV10 force constants by finite differences in the DFT code, 4 runs (80 to 83 atoms): 573 to 1,204 s each on 16 vCPUs (AMD EPYC, AMD EPYC 9755).", "r²SCAN+rVV10 force constants by finite differences in the DFT code (3 atoms): 32 s on 8 vCPUs (AMD EPYC)."]}